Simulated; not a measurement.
{"formula": "Pd5Pt2Zn", "space_group": "Pbam", "property": "orbital make-up of the electronic states", "method": {"name": "r²SCAN, with Löwdin's projections of the states", "program": "our DFT code", "known_error": "In our tests on 61 crystals, our DFT code and VASP agreed within 0.05 eV on a centre and 1 point on a share nine times in ten, but another choice of orbitals often changes a share by 10 to 60% of itself, and typically moves a centre by 0.1 eV, or by 0.3 for an early metal's d and 0.7 for a metal's p."}, "notes": ["Our DFT code projects the states on free atoms' orbitals, made orthogonal by Löwdin's method, and our own script averages over energy, so counts and shares are approximate.", "A shell's centre is the mean energy of the middle 80% of its filled states, over all its element's atoms, and its marks are the means around their 10% and 90% points. Its count includes its share of the bonds, so a formally empty shell has one too.", "In our tests against measurement (in arXiv:1505.05245 and arXiv:2007.11150), r²SCAN put the d states of Zn and Cd 1.6 to 3.2 eV too high.", "Energies are from the Fermi level, and states are counted down to −12 eV, or −17 for Zn 3d. A shell may have gaps between its marks, so its centre is a mean and needn't be a level. Weight in a distant band can pull a mark far out, and the centre too.", "Densities of states are of both spins, and are converged to about 5%, except beside narrow peaks and in dips. Those at the Fermi level are averaged over about 0.1 eV, so beside a steep edge they take in its tail.", "The rest of the states lies in shells that aren't named, such as most elements' outer s, or in no orbital, as between the atoms. Most metals' empty p shells aren't projected on, so their neighbours' counts and shares take in part of that weight.", "These states are calculated without spin–orbit coupling, which would split Pt 5d."], "values": {"filled_shells": {"Pd 4d": {"electrons_per_atom": 9.3, "centre_eV": -2.69, "lower_mark_eV": -5.0, "upper_mark_eV": -0.6}, "Pt 5d": {"electrons_per_atom": 9.0, "centre_eV": -2.93, "lower_mark_eV": -5.1, "upper_mark_eV": -0.6}, "Zn 3d": {"electrons_per_atom": 10.0, "centre_eV": -7.0, "lower_mark_eV": -7.1, "upper_mark_eV": -6.1}}, "states_at_the_fermi_level_per_eV_per_atom": 1.21, "mean_states_per_eV_per_atom_in_ranges_from_the_fermi_level": {"−1.5 to 0 eV": 1.51, "−0.3 to 0 eV": 1.37, "0 to 0.3 eV": 0.82, "0 to 1.5 eV": 0.42}, "shares_at_the_fermi_level_percent": {"Pd 4d": 62, "Pt 5d": 30, "the rest": 8}, "states_at_the_fermi_level_per_eV_per_atom_of_its_element": {"Pd 4d": 1.21, "Pt 5d": 1.44, "Zn 3d": 0.01}}, "structure": {"cell": {"a": 5.481, "b": 10.956, "c": 3.941}, "sites": [["Pd", "2a", 0, 0, 0], ["Pd", "4g", 0.0183, 0.2546, 0], ["Pd", "4h", 0.2332, 0.6211, 0.5], ["Pt", "4h", 0.2359, 0.8738, 0.5], ["Zn", "2c", 0, 0.5, 0]], "relaxed_in": "r²SCAN", "starting_structure": "a calculated one from the Alexandria database"}, "ground_state": {"method": "r²SCAN", "program": "our DFT code", "energy_above_hull_meV_per_atom": 6, "magnetic_order": "none"}, "notes_on_the_results": {"notes": ["Within 1.5 eV of the Fermi level the density of states, per eV and atom and averaged over about 0.1 eV, is highest (1.76) at −1.30 eV. Within 1.5 eV of the Fermi level it is lowest (0.25) at +0.75 eV."]}, "run_times": {"this_property": ["Our DFT code, r²SCAN single point with density of states (16 atoms, 252 k-points, 1,224-point k-mesh for the density of states): 63 s on 16 vCPUs (Intel Xeon)."]}}